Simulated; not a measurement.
{"formula": "Zr2Cr4Si5", "space_group": "Ibam", "property": "surface energy and work function", "of": {"face": "(1 0 1)", "termination": "Si, with Zr at 0.21 Å and Si at 0.58 Å beneath it as cut"}, "method": {"name": "r²SCAN on a slab", "program": "dft", "known_error": "In our r²SCAN tests on four faces of Fe and Ni, work functions were 0.25 to 1.0 eV too low, and Fe's mean surface energy matched measurement; other magnets' are untested."}, "notes": ["The slab was started in the crystal's magnetic order, and no other was tried at the face.", "The surface stress is rough: in our test on one face of a metal, it went from 0.8 to 1.9 N/m with the mesh and the thickness.", "The moments are sizes, for each element's outermost atoms, however deep those lie. Each is within a sphere whose radius is about 0.4 of its atom's shortest bond, so a change in that bond at the face changes the value by that alone.", "The cut breaks 18.9 Cr–Si (2.46 to 2.83 Å), 13.5 Zr–Cr (3.01 to 3.26 Å), 10.8 Zr–Si (2.77 to 2.82 Å), 5.4 Cr–Cr (2.49 to 3.08 Å), 5.4 Si–Si (2.34 to 2.74 Å) and 2.7 Zr–Zr (3.12 Å) bonds per nm², for the two new faces together.", "The slab is bare and stoichiometric. A learned potential (PET-OMat) chose its cut and starting positions, from which r²SCAN relaxed it. A reconstruction may have been missed, and no other thickness was tried.", "The remaining notes are on the crystal's structure and ground state.", "r²SCAN puts the magnetic metals Cr, Fe and Co too low in energy beside many of their compounds, so one that has been made can seem unstable, most of all where that element is among its competing phases.", "r²SCAN can give a metal moments that are too large, or that the real one lacks, and can choose the wrong order."], "caution": "The crystal's structure or ground state is in some doubt; see the notes after the results.", "structure": {"cell": {"a": 7.671, "b": 16.182, "c": 4.983}, "sites": [["Zr", "8j", 0.1226, 0.1416, 0], ["Cr", "8g", 0, 0.3098, 0.25], ["Cr", "8j", 0.2456, 0.4391, 0], ["Si", "4a", 0, 0, 0.25], ["Si", "8j", 0.0744, 0.5633, 0], ["Si", "8j", 0.2062, 0.7882, 0]], "relaxed_in": "r²SCAN", "starting_structure": "a measured one from the Crystallography Open Database", "slab": {"atoms": 66, "thickness_A": 12.5, "surface_cell": {"a": 9.15, "b": 9.29, "gamma": 119.4}}}, "values": {"surface_energy_J_per_m2": 1.78, "work_function_eV": 4.06, "tensile_surface_stress_averaged_over_directions_N_per_m": 0.8, "outer_atoms_move_out_from_slab_middle_A": {"Si": -0.2}, "moment_within_spheres_of_topmost_atoms_μB": {"Cr": {"least": 2.69, "greatest": 3.11}}, "their_moment_within_spheres_in_the_crystal_μB": {"Cr": 1.83}}, "ground_state": {"method": "r²SCAN", "program": "dft", "energy_above_hull_meV_per_atom": 18, "magnetic_order": "antiferromagnetic"}, "notes_on_the_results": {"notes": ["Another cut of this face gives 1.79 J/m².", "The remaining notes are on the crystal's structure and ground state.", "In its magnetic order, a distortion shifts atoms by up to 0.03 Å, which is averaged out in the structure that is given."]}, "run_times": {"this_property": ["The learned potential PET-OMat, first guess at the structure, which DFT may not use (22 atoms): 8 s on 4 vCPUs (AMD EPYC).", "The learned potential PET-OMat, screening and relaxations of candidate slabs, 5 runs: from 53 s (at most 96 atoms, 1 face) to 5.9 min (at most 96 atoms, 12 faces) on 16 vCPUs, summing to 12 min.", "r²SCAN relaxation in a fixed cell, 4 runs (spin-polarised, cell with vacuum): from 2.4 min (44 atoms, 40 k-points, 6 steps) to 5.0 min (66 atoms, 16 k-points, 6 steps) on 16 vCPUs (AMD EPYC), summing to 14 min.", "r²SCAN single point, 7 runs (spin-polarised): from 3.0 min (44 atoms, 88 k-points, cell with vacuum) to 5.6 min (66 atoms, 36 k-points, cell with vacuum) on 16 vCPUs (AMD EPYC), summing to 29 min.", "Together these used 15 vCPU-hours.", "These runs were for 4 cuts of its faces together."]}}